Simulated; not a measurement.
{"formula": "CaZnGe2", "space_group": "P2_1/m", "property": "electric field gradients and quadrupole couplings", "method": {"name": "r²SCAN", "program": "dft", "known_error": "In our tests on 74 crystals, 83 quadrupole couplings of various elements lay typically 10% from the measured ones, and within 25% four times in five, though small ones can be far off."}, "notes": ["The gradients are for atoms at rest. Vzz is the tensor's principal value of largest size. A coupling is the size of eQVzz/h, for the isotope's tabulated quadrupole moment Q (Stone, IAEA, INDC(NDS)-0833, 2021). A site's number counts its element's sites in the structure's order."], "caution": "Some of these results are doubtful; see the notes after them.", "values": {"sites": {"Ca": {"Vzz_1e21_V_per_m2": 0.87, "asymmetry": 0.56, "isotope": "43Ca", "quadrupole_coupling_size_MHz": 0.86, "highest_NQR_line_MHz": 0.178}, "Zn": {"Vzz_1e21_V_per_m2": -3.39, "asymmetry": 0.64, "Vzz_axis": "towards a neighbouring Ge", "isotope": "67Zn", "quadrupole_coupling_size_MHz": 9.99, "highest_NQR_line_MHz": 2.8}, "Ge1": {"Vzz_1e21_V_per_m2": -7.35, "asymmetry": 0.88, "isotope": "73Ge", "quadrupole_coupling_size_MHz": 34.8, "highest_NQR_line_MHz": 5.42}, "Ge2": {"Vzz_1e21_V_per_m2": -11.3, "asymmetry": 0.88, "isotope": "73Ge", "quadrupole_coupling_size_MHz": 53.6, "highest_NQR_line_MHz": 8.34}}}, "structure": {"cell": {"a": 4.599, "b": 4.051, "c": 9.169, "beta": 105.16}, "sites": [["Ca", "2e", 0.0849, 0.25, 0.2045], ["Zn", "2e", 0.3176, 0.25, 0.6581], ["Ge", "2e", 0.5439, 0.25, 0.9286], ["Ge", "2e", 0.7451, 0.25, 0.5097]], "relaxed_in": "r²SCAN", "starting_structure": "a calculated one from the Alexandria database"}, "ground_state": {"method": "r²SCAN", "program": "dft", "energy_above_hull_meV_per_atom": 65, "magnetic_order": "none"}, "notes_on_the_results": {"notes": ["At Ca, Ge1 and Ge2, a coarser mesh of k-points may change the gradient by up to a quarter, or by 0.04 × 10²¹ V/m² where it is small.", "Where the asymmetry is near 1, Vzz's sign and axis say little."]}, "run_times": {"this_property": ["r²SCAN single point with electric field gradients, 2 runs (8 atoms): 16 s (1,120 k-points) and 40 s (2,376 k-points) on 16 vCPUs (AMD EPYC)."]}}